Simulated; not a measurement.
{"formula": "BaAu3In4", "space_group": "P4/mmm", "property": "optical response and colour of a metal", "method": {"name": "r²SCAN", "program": "dft", "known_error": "In our tests on 21 metals, its reflectance near 633 nm missed the measured one by 4 percentage points in the median, but by 19 to 28 in copper, TiN and AuAl₂, and in an earlier test by 38 in VN."}, "notes": ["The spectrum is that of independent particles, without local fields or spin–orbit coupling. The free electrons' damping isn't calculated, but taken as 0.1 eV. The transitions between bands are smeared by 0.1 eV, and their lifetimes, which would smooth peaks and dips, are left out.", "A reflectance is a flat surface's at normal incidence, and the colour is that of its mirror reflection in daylight. They and ε are means over polarisations. The film is free-standing and has that mean ε, and the sunlight is AM1.5G. The sphere is far smaller than the wavelength, and a value for a range is a mean over photon energy. The dip is the lowest clear local minimum from 390 to 750 nm, and its place is only rough.", "r²SCAN puts the filled d bands of Au too high, so any transitions from them begin too low, in a true metal by some tenths of an eV.", "The lowest plasmon is taken as the first energy at which ε₁ rises through zero with an ε₂ under 2, or under 5 if that zero is sharp. The strongest peak of energy loss can lie far higher. Over 8 eV ε₁ often grazes zero, so the plasmon can be many eV wide, and another zero could have counted. Its energy hasn't been tested against measurement."], "values": {"unscreened_plasma_energy_of_free_electrons_eV": 5.63, "least_unscreened_plasma_energy_over_polarisations_eV": 4.41, "polarisation_of_plasmon_and_onset": "across c", "lowest_plasmon_eV": 10.65, "interband_onset_eV": null, "reflectance_percent": {"450 nm": 60, "550 nm": 64, "633 nm": 70, "650 nm": 70}, "permittivity_at_633_nm": {"ε1": -16, "ε2": 20}, "dip_in_reflectance": {"wavelength_nm": 720, "reflectance_percent": 64}, "interband_ε2": {"0.5 eV": 38, "0.75 eV": 43, "1 eV": 35, "1.25 eV": 35, "1.5 eV": 24, "2 eV": 17, "3 eV": 9.4, "5 eV": 3.7}, "plasmonic_quality_−ε1/ε2_at_633_nm": 0.78, "colour_CIELAB": {"L*": 85, "a*": 2, "b*": 5, "C*": 5}, "sunlight_absorbed_by_an_opaque_piece_percent": 31, "daylight_through_a_10_nm_film_percent": 28, "width_of_hyperbolic_range_eV": 0.0, "absorption_of_a_small_sphere_in_water_um2_per_um3": {"400 to 700 nm": 19, "700 to 1350 nm": 4.3}, "mean_interband_ε2_from_800_to_2500_nm": 36}, "structure": {"cell": {"a": 4.665, "c": 9.276}, "sites": [["Ba", "1a", 0, 0, 0], ["Au", "1b", 0, 0, 0.5], ["Au", "2h", 0.5, 0.5, 0.1503], ["In", "4i", 0, 0.5, 0.3245]], "relaxed_in": "r²SCAN", "starting_structure": "a calculated one from the Alexandria database"}, "ground_state": {"method": "r²SCAN", "program": "dft", "energy_above_hull_meV_per_atom": 0, "magnetic_order": "none"}, "notes_on_the_results": {"notes": ["The free electrons' plasma energy is 5.63 eV (6.1 across c and 4.4 along c). The plasmon is given for light polarised across c, where the crystal conducts best. With the transitions between bands, the lowest plasmon lies at 10.65 eV, where that polarisation's ε₁ rises through zero and ε₂, with the free electrons' part, is 1.2.", "For light polarised across c, the ε₂ of the transitions between bands is already over 1 at 0.3 eV, the lowest energy that is looked at, so no onset is given. A clear window, in which it stays under 1 just above the plasmon, is looked for only where the plasmon lies under 5 eV.", "At 633 nm, depending on the polarisation, it reflects 74% across c and 64% along c, a contrast of 10 points.", "The absorption of a small sphere of it in water has no strong, clear peak between 0.5 and 5 eV, but rises to 126 μm² per μm³ by 5 eV. The sphere's plasmon needs ε₁ near −3.5 and a small ε₂.", "From 2.35 eV to 2.41 eV, ε₁ is negative for one polarisation and positive for another. But to count as hyperbolic it has to be larger in size than ε₂ in both, and no such range is 0.05 eV wide. Within that stretch it comes nearest at 2.36 eV, where ε is −12 + 11i across c and 0.12 + 13i along c."]}, "run_times": {"this_property": ["r²SCAN single point with independent-particle optics (8 atoms, 294 k-points, 147-point k-mesh for the optics, 124 bands, k·p interpolation between the k-points): 62 s on 4 vCPUs (AMD EPYC)."]}}